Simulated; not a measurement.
{"series": "Selective deposition: Ru(EtCp)₂ [bis(ethylcyclopentadienyl)ruthenium], after EtOH [ethanol], on two surfaces. The first is bare Ru(0001), and the second is each member in turn", "what_changes": "the second surface", "about": "These values are gathered from the members' own records, and the series may have further members that aren't given here. A pair of members is compared in the methods that have both. The methods disagree on it if two put it in opposite orders, each by more than any stated margin, and it's otherwise too close to tell if one is within that margin. Signs are counted likewise. A percentage is null where the mean size is within the margin. Agreement between methods doesn't show that they're right.", "quantities": [{"quantity": "the inhibitor's binding energy on the first clean surface less that on the second, in eV, which is negative where the first binds it more strongly", "methods_and_checks": ["Plane-wave PAW DFT, on periodic slabs. Learned potentials quenched any glass and proposed the poses and paths, and r²SCAN+rVV10 refined the lowest, so it gives the structures, bond lengths and charges. The other functionals' energies are single points on those structures, with hybrids only where the slab has a gap. A lower pose or path may exist, and only a few sorts of first reaction were searched. This method's transition states missed our check against measurements: r²SCAN+rVV10 put 18 of 19, mostly of small molecules on silicon and metals, lower against the gas than experiments do, and was off by 0.38 eV on average (76% of their mean size, or 3.7 decades in a rate at 250 °C), and rev-vdW-DF2 by 0.30 eV (59%). A second check judged r²SCAN+rVV10's mean errors by pass marks that we fixed beforehand. Its measurements are mostly of small molecules, and its desorptions mostly of weakly bound ones, near 200 K. The 55 free-energy barriers to desorption from metals were 22% off, mostly too high, which passes, but is no better than guessing one value for all (rev-vdW-DF2 was 30% off, mostly too low, and misses). Without Au and Ag r²SCAN+rVV10's error is 32%, which would miss. The 31 on bare oxides and graphite were 18% off, which passes (rev-vdW-DF2 was 29% off, and misses). The 20 prefactors of desorption were 1.5 decades off, mostly too high, which only just passes, but is no better than guessing one value for all. The 16 free-energy barriers to a first reaction on metals were 26% off, mostly too low, which misses (rev-vdW-DF2 was 26% off, mostly too low, and misses). The 14 free-energy barriers to a layer's decomposition on metals were 51% off, mostly too high, which misses, and is no better than guessing one value for all (rev-vdW-DF2 was 50% off, and misses). The worst was four times too high, in a perfect layer that left its fragments no free site, and 3 more layers gave no value. The 10 chances that a precursor reacts at a collision were 4.2 decades off, too high in 8, which misses, and is no better than guessing one value for all (rev-vdW-DF2 was 4.0 decades off, too high in 8, and misses). About half of those references are our estimates from the dose that saturates a face, whereas the calculation is for its best site. The 12 chances that H₂ or CH₄ reacts at a collision with a metal were 1.6 decades off, too high in 12, which passes (rev-vdW-DF2 was 1.0 decades off, too high in 10, and passes). The 43 full layers' densities were 27% off, which misses. On metals the outcome was right for 42 of 43 molecules that react on heating, and 18 of 27 that leave whole, which misses. Another 5 of its slowest cases hadn't ended. No rate was checked for a precursor of Mo, Ru or Hf, on a native oxide, or for any precursor on a layer. These are calculated steps on ideal slabs, and no forecast of whether or where a film grows, even where the methods agree. A rule that we built on such steps called 22 of 50 published cases of selective deposition rightly (44%), where always saying “no selectivity” gets 25."], "members": [{"member": "AlN(0001), with NH₂ on three in four of the top Al atoms and NH₃ on the rest", "r²SCAN+rVV10": -0.53, "rev-vdW-DF2": -0.4, "optB88-vdW": -0.34}, {"member": "amorphous Al₂O₃ with 7.2 OH per nm²", "r²SCAN+rVV10": 0.17, "rev-vdW-DF2": 0.22, "optB88-vdW": 0.32}, {"member": "amorphous HfO₂ with 6.7 OH per nm²", "r²SCAN+rVV10": 0.2, "rev-vdW-DF2": 0.23, "optB88-vdW": 0.34}, {"member": "amorphous Si₃N₄ with 4.3 NH₂ and 4.3 NH per nm²", "r²SCAN+rVV10": -0.13, "rev-vdW-DF2": 0.0, "optB88-vdW": 0.05}, {"member": "amorphous Ta₂O₅ with 4.7 OH per nm²", "r²SCAN+rVV10": 0.2, "rev-vdW-DF2": 0.24, "optB88-vdW": 0.38}, {"member": "amorphous TiO₂ with 4.1 OH per nm²", "r²SCAN+rVV10": 0.24, "rev-vdW-DF2": 0.26, "optB88-vdW": 0.31}, {"member": "hydroxylated monoclinic ZrO₂(-111), with 4.5 bridging OH per nm²", "note": "Its binding on ZrO₂ has these doubts. The face has rearranged under the bound molecule, in that 1 of its Zr–O bonds parted. The binding includes that, and no barrier to it was searched for.", "r²SCAN+rVV10": 0.37, "rev-vdW-DF2": 0.42, "optB88-vdW": 0.47}, {"member": "methylated amorphous SiO₂ (a model of SiOCH), with 2.8 Si–CH₃ and 1.4 OH per nm²", "r²SCAN+rVV10": -0.23, "rev-vdW-DF2": -0.09, "optB88-vdW": 0.01}, {"member": "β-Si₃N₄(0001) with 6.0 OH and 6.0 NH per nm²", "r²SCAN+rVV10": -0.22, "rev-vdW-DF2": -0.09, "optB88-vdW": -0.02}], "agreement": {"margin": 0.05, "all methods": {"on_each_member's_sign": {"agree": 6, "disagree": 0, "too_close_to_tell": 3}, "on_each_pair's_order": {"agree": 28, "disagree": 0, "too_close_to_tell": 8}}, "rev-vdW-DF2 against r²SCAN+rVV10": {"on_each_member's_sign": {"agree": 8, "disagree": 0, "too_close_to_tell": 1}, "on_each_pair's_order": {"agree": 29, "disagree": 0, "too_close_to_tell": 7}, "mean_difference": 0.08, "mean_absolute_difference_as_percent_of_the_mean_size": 31.4, "mean_absolute_difference_in_changes_between_members_as_percent_of_their_mean_size": 16.8}, "optB88-vdW against r²SCAN+rVV10": {"on_each_member's_sign": {"agree": 6, "disagree": 0, "too_close_to_tell": 3}, "on_each_pair's_order": {"agree": 28, "disagree": 0, "too_close_to_tell": 8}, "mean_difference": 0.161, "mean_absolute_difference_as_percent_of_the_mean_size": 63.3, "mean_absolute_difference_in_changes_between_members_as_percent_of_their_mean_size": 18.0}}}]}